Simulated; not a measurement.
{"formula": "FeCuGe", "space_group": "P4/nmm", "property": "magnetic ground state among collinear orders", "method": {"name": "r²SCAN", "program": "dft", "known_error": "On metals of V to Ni other than oxides and halides in our tests, it told rightly whether a magnet has a net moment or is an antiferromagnet in 82 of 96, made strong magnets' net moments 14% too large on average, and gave moments to 13 of 22 that have no magnetic order. Its competing phases and elements may have used any of our builds. Put on one zero, their energies agreed within 0.13 meV per atom in nine of ten, but about one magnetic run in fifty ended in another state."}, "notes": ["The moments are spins alone, and a site's is that within a sphere whose radius is about 0.4 of its atom's shortest bond.", "Moments that are too large can reverse the polarisation's sign, as they do in iron.", "r²SCAN puts the magnetic metals Cr, Fe and Co too low in energy beside many of their compounds, so one that has been made can seem unstable, most of all where that element is among its competing phases.", "In our tests r²SCAN made most magnetic metals' net moments too large, a few by over half. A weak moment can be several times too large, and even a large one may not be real."], "caution": "Some of these results are doubtful; see the notes after them.", "values": {"magnetic_order": "ferromagnetic", "kind_of_order_is_decided_in_this_method": true, "net_moment_μB_per_formula_unit": 2.29, "magnetisation_T": 0.67, "site_moments_μB": {"Fe": 2.55, "Ge": -0.08}, "spin_polarisation_at_fermi_level_percent": -13, "list_of_orders": [{"order": "parallel spins", "energy_meV_per_magnetic_atom": 0}, {"order": "spins opposed in none of the Fe–Fe pairs at 2.55 Å and all at 6.14 Å", "energy_meV_per_magnetic_atom": 5.3}, {"order": "spins opposed in 1/4 of the Fe–Fe pairs at 2.55 Å and none at 6.14 Å", "energy_meV_per_magnetic_atom": 59}, {"order": "spins opposed in 1/4 of the Fe–Fe pairs at 2.55 Å and all at 6.14 Å", "energy_meV_per_magnetic_atom": 65}, {"order": "spins opposed in all of the Fe–Fe pairs at 2.55 Å and none at 6.14 Å", "energy_meV_per_magnetic_atom": 346}]}, "structure": {"origin_choice": 2, "cell": {"a": 3.61, "c": 6.13}, "sites": [["Fe", "2a", 0.75, 0.25, 0], ["Cu", "2c", 0.25, 0.25, 0.3094], ["Ge", "2c", 0.25, 0.25, 0.7043]], "relaxed_in": "r²SCAN", "starting_structure": "a calculated one from the Alexandria database"}, "ground_state": {"method": "r²SCAN", "program": "dft", "energy_above_hull_meV_per_atom": 94}, "notes_on_the_results": {"notes": ["By their coarse meshes of k-points, the list's energies can be several meV off.", "The polarisation is averaged over about 0.1 eV, and is negative since it favours the minority spin.", "This is the lowest state found from 11 collinear starts. The list's distances and energies, per Fe, are from rougher runs with fewer k-points, on the structure relaxed from parallel spins. With the two compared states relaxed and with the full k-points, the best other state lies 6.9 meV per Fe higher. The list leaves out further states, from +110 up."]}}